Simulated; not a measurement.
{"formula": "WGe2", "space_group": "I4/mmm", "property": "dilute substitutional solute", "of": {"solute": "Ga"}, "method": {"name": "r²SCAN supercell, relaxed in a fixed cell and corrected for its strain", "program": "dft", "known_error": "In pure non-magnetic metals, plain r²SCAN missed 22 measured heats of solution by 0.13 eV on average and up to 0.5, 32 changes of volume by 0.6 Å³ and up to 3.8, with transition metals' the worst, and 18 bindings with a vacancy by 0.07 eV and up to 0.2, and all three heats at saturation were 0.3 to 0.7 eV too high; no compound was checked."}, "notes": ["One atom of Ga took the place of one of Ge or W in a supercell of 48 atoms that repeats every 9.4 Å, and the atoms were relaxed in the fixed cell. Each of two unlike sites was calculated.", "The values leave out spin–orbit coupling.", "The remaining notes are on the crystal's structure and ground state.", "The measured crystal that matches it was made under high pressure, and may be only metastable at normal pressure.", "A real form can lie above another if it is made at high pressure or temperature. DFT can also misrank two forms, as r²SCAN puts rutile above anatase, and hcp Co above bcc."], "caution": "The crystal's structure or ground state is in some doubt; see the notes after the results.", "structure": {"cell": {"a": 3.323, "c": 8.179}, "sites": [["W", "2a", 0, 0, 0], ["Ge", "4e", 0, 0, 0.3377]], "relaxed_in": "r²SCAN", "starting_structure": "a calculated one from the Materials Project"}, "values": {"replaces": "Ge", "heat_of_solution_from_its_element_eV": -0.37, "chemical_potential_of_the_replaced_atom_for_that_heat_from_its_element_eV": 0.0, "heat_of_solution_at_saturation_eV": -0.25, "change_of_volume_Å3_per_solute_atom": -0.1}, "ground_state": {"method": "r²SCAN", "program": "dft", "energy_above_hull_meV_per_atom": 127, "magnetic_order": "none"}, "notes_on_the_results": {"notes": ["Its heat of solution on Ge is −0.37 eV, counted from α-Ga (space group Cmce), so dissolving it gives off heat. By these energies the host lies above a mixture of other phases, and so can't grow in equilibrium. The conditions that those would set stand in for its growth, with a chemical potential, counted from the element at 0 K, of 0.00 eV for Ge. The heat would be 3.02 eV on W. At saturation the heat on Ge is −0.25 eV, with chemical potentials, counted from the elements at 0 K, of −0.11 eV for Ga and 0.00 eV for Ge, in equilibrium with elemental Ge, elemental W and solid WGa₄ (structure by analogy). That heat depends on how stable solid WGa₄ really is, for which only a predicted structure was used. With little or no cost even then, it may dissolve far beyond the dilute limit, or form a compound that isn't listed. The host lies 127 meV per atom above its competing phases of other formulas, and is taken as level with them for the chemical potentials, which is a convention: setting them by the host and some of those phases could move a heat by many times that much.", "With the Ga on Ge, relaxing moves the nearest atoms: 5 Ge by 0.03 Å inwards on average; 5 W by 0.03 Å outwards. The Ga ends 0.02 Å off the site, and as nearest neighbours has 5 Ge at 2.62 to 2.72 Å and 5 W at 2.75 Å. By the cell's stress and the host's bulk modulus, each atom of Ga would hardly change the crystal's volume, by −0.1 Å³. This state has no moments, and no run started with one on the solute.", "On W the Ga would change the volume by +8.0 Å³, and has 10 Ge at 2.76 to 2.80 Å.", "No site between the atoms was calculated. Each cell was relaxed again after the Ga had been pushed 0.3 Å off its place, so that no symmetry could hold it. That gained no more than 0.02 eV. A lower form may still have been missed. Zero-point motion and the entropy of vibrations are left out.", "The remaining notes are on the crystal's structure and ground state.", "Another structure of this formula, one from the Materials Project in space group Pnma, lies 58 meV per atom below the crystal."]}, "run_times": {"this_property": ["Choice of a supercell: 2 s on 16 vCPUs (AMD EPYC).", "r²SCAN single point (3 atoms, 3,200 k-points): 13 s on 4 vCPUs (AMD EPYC).", "r²SCAN single point, 2 runs (3 atoms, 3,200 k-points): 13 s each on 4 vCPUs (Intel Xeon).", "r²SCAN single point, 4 runs (48 atoms): from 33 s (3×3×3 k-mesh, spin-polarised) to 92 s (200 k-points) on 16 vCPUs (Intel Xeon), summing to 3.4 min.", "r²SCAN relaxation in a fixed cell, 6 runs (48 atoms, 3×3×3 k-mesh): from 19 s (4 steps) to 3.0 min (8 steps) on 16 vCPUs (Intel Xeon), summing to 7.4 min.", "Together these used 2.9 vCPU-hours.", "Its runs, timed or not, include those on the perfect crystal, but not any shared ones behind its elements' energies and its competing phases."]}}